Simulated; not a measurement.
{"formula": "CrFe2SnC", "space_group": "C2/m", "property": "band gap", "method": {"name": "HSE06, without phonons or spin–orbit coupling", "program": "dft", "known_error": "In our tests HSE06 closed several narrow gaps, of up to 0.3 eV, and an optical one of 0.75 eV. A zero can also be false where the real crystal has a lower symmetry."}, "notes": ["The remaining notes are on the crystal's structure and ground state.", "r²SCAN puts the magnetic metals Cr, Fe and Co too low in energy beside many of their compounds, so one that has been made can seem unstable, most of all where that element is among its competing phases. r²SCAN puts grey tin, the reference for Sn, about 0.1 eV per atom too far below white tin, the metal (against the real difference in Mehl et al., arXiv:2010.07168). So a metal's formation energy can be about 0.1 eV too high for each Sn atom, as our fit to measured intermetallics also finds, with a wide scatter. That changes its energy above the hull only where elemental Sn is a competing phase.", "r²SCAN can give a metal moments that are too large, or that the real one lacks, and can choose the wrong order."], "values": {"band_gap_eV": 0.0}, "structure": {"cell": {"a": 5.719, "b": 5.438, "c": 4.095, "beta": 92.19}, "sites": [["Cr", "2a", 0, 0, 0], ["Fe", "4f", 0.25, 0.25, 0.5], ["Sn", "2b", 0, 0.5, 0], ["C", "2c", 0, 0, 0.5]], "relaxed_in": "r²SCAN", "starting_structure": "a calculated one from the Alexandria database"}, "ground_state": {"method": "r²SCAN", "program": "dft", "energy_above_hull_meV_per_atom": 130, "band_gap_eV": 0.0, "band_gap_with_spin_orbit_eV": 0.0, "magnetic_order": "antiferromagnetic"}, "notes_on_the_results": {"notes": ["The remaining notes are on the crystal's structure and ground state.", "The crystal's relaxation began in space group P4/mmm with 5 atoms in the primitive cell, and didn't keep that symmetry."]}, "run_times": {"this_property": ["HSE06 single point with band energies (10 atoms, 5×5×5 k-mesh, bands at 17 k-points, spin-polarised): 41 s on 16 vCPUs (AMD EPYC).", "HSE06 single point (10 atoms, 5×5×5 k-mesh, spin-polarised): 38 s on 16 vCPUs (AMD EPYC).", "Together these used 21 vCPU-minutes."]}}